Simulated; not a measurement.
{"material": "perovskite SrHfO₃ with 1 Mg for Hf and 2 La for Sr in 8 formula units, in the lowest arrangement found, stress-free", "wanted": "its permittivity, soft modes and gap, as a capacitor's dielectric", "series": ["perovskite SrMO₃ with 1 Mg for M and 2 La for Sr in 8 formula units, in the lowest arrangement found, stress-free: M changes", "perovskite SrHfO₃ with 1 Mg for Hf in 8 formula units, made neutral, in the lowest arrangement found, stress-free: what makes it neutral changes", "perovskite SrHfO₃ with 1 M for Hf and 2 La for Sr in 8 formula units, in the lowest arrangement found, stress-free: M changes", "perovskite AHfO₃ with 1 Mg for Hf and 2 La for A in 8 formula units, in the lowest arrangement found, stress-free: A changes"], "method": "Plane-wave PAW DFT in VASP 6.6.1 (a patched build, r10), at 0 K and without spin, in a neutral periodic cell, Sr₆La₂Hf₇MgO₂₄. It has a cutoff of 600 eV, mostly the GW potentials, a correction for Pulay stress, and 8 k-points, moved a quarter of a step off Γ. The learned potential PET-MAD relaxed all 3 distinct arrangements of the added and missing atoms. It then searched for distortions from 40 shaken starts, and PBEsol relaxed its lowest 3 minima and went on from the lowest. As the cell repeats, its added La and Mg atoms form endless rows of sites under 4 Å apart. Each functional relaxed the atoms and the lattice itself, and went on downhill wherever a vibration at Γ was unstable, alone or with a strain, whose stiffness was taken from the learned potential. So only distortions with this cell's period were tried. Force constants are by central differences: along all 117 directions in PBEsol, and along the soft and polar ones (23 in r²SCAN+rVV10 and 19 in the LDA) in the others, with PBEsol's between the rest. Optical permittivities and Born charges are by perturbation theory, which VASP doesn't have for meta-GGAs. So each permittivity that is labelled r²SCAN+rVV10 has that functional's structure and forces, but PBEsol's optical part and Born charges on that structure. For fields of 1 MV/cm, the atoms are relaxed at fixed strain under the field's forces on their zero-field Born charges, with the symmetry that the field leaves. Gaps are on a finer mesh through Γ. A hybrid's is for the r²SCAN+rVV10 structure, as PBEsol's gap there plus the hybrid's change from it on a coarse mesh. The dielectric-dependent hybrid is PBE0 with its share of exact exchange set to 1 over PBEsol's mean optical permittivity there.", "definitions": "Permittivities are relative and at fixed strain, for one domain with classical ions at 0 K, and have no part from moving walls, hopping defects or carriers. a, b and c are the conventional axes of the ideal perovskite structure, as this cell deforms them. Where it shears them, values along a, b and c are along the three perpendicular directions that lie nearest to them. A mean is a third of the trace. A numerical range is for every force constant being 0.1 eV/Å² stiffer or softer, and a permittivity is given as over a value where a direction that carries a dipole is too flat to resolve. The permittivity between two fields is the change in electric displacement over the change in field, each applied to the relaxed cell. An axis's soft mode is the lowest transverse vibration that gives at least a tenth of the ions' permittivity along it, or else the one that gives most. Where several give about a tenth, a slight change in the forces can change which that is. A negative frequency is an imaginary one. A polar distortion is one that allows a polarisation which the ions on their ideal sites wouldn't, and may be only a dopant's off-centring. Shifts are from the nearest ideal sites, less the anions' mean shift. Their polarisation has no part from the electrons, and includes that of the atoms that move around a dopant or vacancy, which isn't ferroelectricity. Space groups hold within 0.012 Å, and coordinations are Hoppe's effective ones. A cell's framework is the bonds of the cations on Hf's sites, up to 1.3 times each one's mean length. The cell counts as its phase while it keeps most of the ideal framework's bonds, gains few others, and keeps roughly its shape, so it may be tilted, distorted, or rebuilt around a dopant.", "known_errors": ["Against measurements, where the first method is judged by marks that were set beforehand. In these checks alone, a cell with any polar distortion counts as having a 1/ε of 0, since none of the measured crystals is ferroelectric.", "1/ε of zirconates, hafnates, scandates and like perovskites at room temperature, in r²SCAN+rVV10, PBEsol and the LDA: 22 values are off by a mean 10%, 13% and 11%, or with signs −2.5%, −8% and −2.3% (mark 20%). That passes.", "1/ε between undoped oxides or their axes, in r²SCAN+rVV10, PBEsol and the LDA: 20 changes are off by 23%, 24% and 26% of their mean size (mark 50%); the sign is right in 20, 20 and 20 of 20 (mark 80%). That passes. Scored again afterwards, with each polar cell's own permittivity: 20 changes are off by 24%, 26% and 26% of their mean size; the sign is right in 20, 19 and 20 of 20.", "1/ε with doping or alloying, in rutile, perovskites and MgO, where Al in rutile has only a sign, in r²SCAN+rVV10, PBEsol and the LDA: 7 changes are off by 132%, 122% and 136% of their mean size (mark 50%); the sign is right in 8, 5 and 7 of 10 (mark 80%). That misses. Scored again afterwards, with each polar cell's own permittivity: 7 changes are off by 62%, 72% and 63% of their mean size; the sign is right in 8, 6 and 7 of 10.", "The permittivity in a field has no check against measurements for such oxides.", "Undoped oxides' soft modes at room temperature, in r²SCAN+rVV10, PBEsol and the LDA: 11 values are off by a mean 17%, 27% and 15%, or with signs −14%, −27% and −9% (mark 15%). That misses.", "Undoped oxides' lattice constants at room temperature, in r²SCAN+rVV10, PBEsol and the LDA: 12 values are off by a mean 0.2%, 0.3% and 1.2%, or with signs −0.2%, −0.3% and −1.2% (mark 0.5%). That passes.", "Undoped oxides' optical permittivity, which for the first method is PBEsol's on its structure, in r²SCAN+rVV10, PBEsol and the LDA: 7 values are off by a mean 15%, 16% and 15%, or with signs 15%, 16% and 15% (mark 10%). That misses.", "Undoped oxides' gaps, mostly optical ones, in HSE06, the dielectric-dependent hybrid, r²SCAN+rVV10, PBEsol and the LDA: 18 values are off by a mean 8%, 6%, 29%, 42% and 40%, or with signs −2.6%, 3.0%, −29%, −42% and −40% (mark 10%); 11 changes are off by 38%, 20%, 38%, 48% and 43% of their mean size (mark 50%); the sign is right in 10, 11, 10, 9 and 10 of 11 (mark 80%). That passes.", "A ferroelectric cell's permittivity is that of one frozen domain. So a dopant or strain that makes it more polar can lower it here, and yet raise it at room temperature, by bringing the Curie point nearer. No such permittivity has a check against measurements.", "A finer k-mesh moved a soft mode's force constant by up to 0.1 eV/Å² in rutile, anatase and SrTiO₃, which is about 3% of a permittivity of 100, and 30% of one of 1,000. Equivalent axes can differ by as much. Four cases were repeated whole on finer meshes, which moved their gaps by under 1%.", "In the first 63 repeats in Quantum ESPRESSO, with other potentials, PBEsol's 1/ε differed by a median 3%. Soft crystals differed more: KTaO₃'s permittivity was about 330 here and 2,500 there, and BaO's 109 and 75.", "A doped cell is one arrangement, and not an average over them. So the arrangement, and the cell's shape, can decide the sign of a change, and of a trend with the share.", "The learned potential slightly favours polar forms. Of the first 135 cells that were searched again from another seed, two ended lower, by 1 and 4 meV per formula unit. "], "static_permittivity_along_a_b_c": {"r²SCAN+rVV10": [26.6, 26.7, 26.7], "PBEsol": [28.3, 29.1, 28.2], "LDA": [26.6, 27.5, 26.4]}, "mean_static_permittivity": {"r²SCAN+rVV10": 26.7, "PBEsol": 28.5, "LDA": 26.9}, "principal_static_permittivities": {"r²SCAN+rVV10": [25.3, 25.5, 29.2], "PBEsol": [27.3, 27.5, 30.8], "LDA": [25.6, 25.8, 29.2]}, "optical_permittivity_along_a_b_c": {"PBEsol on the r²SCAN+rVV10 structure": [4.5, 4.45, 4.51], "PBEsol": [4.49, 4.44, 4.5], "LDA": [4.52, 4.46, 4.53]}, "along b (the most polarisable axis in PBEsol)": {"static_permittivity's_numerical_range": {"r²SCAN+rVV10": [26.0, 27.4], "PBEsol": [28.3, 30.0], "LDA": [26.8, 28.3]}, "permittivity_between_fields_of_±1_MV_per_cm": {"r²SCAN+rVV10": 26.6, "PBEsol": 29.1, "LDA": 27.5}, "polarisation_gained_in_each_field_uC_per_cm2": {"r²SCAN+rVV10": [2.27, 2.27], "PBEsol": [2.49, 2.49], "LDA": [2.35, 2.35]}, "energy_stored_in_each_field_J_per_cm3": {"r²SCAN+rVV10": [1.14, 1.12], "PBEsol": [1.24, 1.25], "LDA": [1.18, 1.17]}}, "soft_mode_along_a_b_c_per_cm": {"r²SCAN+rVV10": [235, 226, 149], "PBEsol": [227, 135, 146], "LDA": [232, 140, 151]}, "its_share_of_the_ions'_permittivity": {"r²SCAN+rVV10": [0.13, 0.18, 0.14], "PBEsol": [0.1, 0.12, 0.12], "LDA": [0.08, 0.11, 0.11]}, "the_cell's_lowest_and_highest_optical_vibration_per_cm": {"PBEsol": [62, 793]}, "gap_eV": {"r²SCAN+rVV10": 4.59, "PBEsol": 4.02, "LDA": 3.98, "HSE06": 5.74, "dielectric-dependent hybrid": 6.24}, "dielectric-dependent_hybrid's_share_of_exact_exchange": 0.223, "space_group": {"r²SCAN+rVV10": "P1, with a polar distortion", "PBEsol": "P1, with a polar distortion", "LDA": "P1, with a polar distortion"}, "a_b_c_A": {"r²SCAN+rVV10": [4.064, 4.06, 4.064], "PBEsol": [4.061, 4.055, 4.061], "LDA": [4.027, 4.019, 4.027]}, "angles_deg": {"r²SCAN+rVV10": [90.0, 90.5, 90.1], "PBEsol": [90.0, 90.7, 90.1], "LDA": [89.9, 90.7, 90.1]}, "volume_per_formula_unit_A3": {"r²SCAN+rVV10": 67.06, "PBEsol": 66.87, "LDA": 65.17}, "mean_polar_shift_of_Hf_along_a_b_c_A": {"r²SCAN+rVV10": [-0.008, -0.002, 0.007], "PBEsol": [-0.01, -0.002, 0.009], "LDA": [-0.009, -0.001, 0.009]}, "polarisation_of_the_ions'_shifts_by_formal_charges_uC_per_cm2": {"r²SCAN+rVV10": 3.7, "PBEsol": 4.3, "LDA": 4.0}, "mean_angle_at_the_anions_that_join_octahedra_deg": {"r²SCAN+rVV10": 155.5, "PBEsol": 154.3, "LDA": 153.9}, "what_explains_them_in_r²SCAN+rVV10": {"by_element": {"Sr": {"mean_bond_A": 2.67, "shortest_bond_A": 2.47, "coordination": 7.8, "largest_shift_A": 0.28, "mean_PBEsol_born_charge_along_a_b_c_e": [2.59, 2.54, 2.53]}, "La": {"mean_bond_A": 2.565, "shortest_bond_A": 2.375, "coordination": 7.5, "largest_shift_A": 0.33, "mean_PBEsol_born_charge_along_a_b_c_e": [3.99, 3.83, 4.34]}, "Hf": {"mean_bond_A": 2.076, "shortest_bond_A": 2.015, "coordination": 6.0, "largest_shift_A": 0.03, "mean_PBEsol_born_charge_along_a_b_c_e": [5.53, 5.49, 5.49]}, "Mg": {"mean_bond_A": 2.091, "shortest_bond_A": 2.07, "coordination": 6.0, "largest_shift_A": 0.02, "mean_PBEsol_born_charge_along_a_b_c_e": [2.26, 2.36, 2.34]}, "O": {"largest_shift_A": 0.54, "mean_PBEsol_born_charge_along_a_b_c_e": [-2.69, -2.65, -2.69]}}, "framework's_bonds": {"ideal": 48, "lost": 0, "new": 0}, "valence_edge": {"over_the_mean_potential_at_the_oxygen_cores_eV": 121.69, "elements'_shares": {"O": 0.93}}, "conduction_edge": {"over_the_mean_potential_at_the_oxygen_cores_eV": 126.28, "elements'_shares": {"Hf": 0.69, "La": 0.19, "O": 0.07, "Sr": 0.05}}}, "changes": {"from": "perovskite SrHfO₃, stress-free", "1000 over the mean static permittivity": {"r²SCAN+rVV10": 1.1, "PBEsol": 1.7, "LDA": 1.2, "methods_agree_on_the_sign": "yes"}, "the permittivity between fields of ±1 MV/cm along the most polarisable axis": {"r²SCAN+rVV10": -1.5, "PBEsol": -2.3, "LDA": -1.7, "methods_agree_on_the_sign": "yes"}, "the gap, in eV": {"r²SCAN+rVV10": -0.19, "PBEsol": -0.16, "LDA": -0.16, "HSE06": -0.12, "dielectric-dependent hybrid": -0.15, "methods_agree_on_the_sign": "yes"}}, "r²SCAN+rVV10_structure": {"cell_A": [[8.128, -0.008, -0.033], [-0.008, 8.12, 0.003], [-0.033, 0.003, 8.128]], "fractional_positions": {"Sr": "0.0089 0.0059 0.9821; 0.0046 0.0048 0.4881; 0.5188 0.0114 0.9730; 0.5248 0.0100 0.4988; 0.4910 0.4944 0.0123; 0.4917 0.4930 0.5220", "La": "0.9719 0.4886 0.0020; 0.9757 0.4882 0.5294", "Hf": "0.2495 0.2478 0.2501; 0.2537 0.2482 0.7507; 0.2494 0.7507 0.2499; 0.2511 0.7506 0.7508; 0.7478 0.2481 0.2507; 0.7483 0.7509 0.2504; 0.7481 0.7535 0.7504", "Mg": "0.7485 0.2491 0.7503", "O": "0.2828 0.2102 0.0014; 0.0003 0.2139 0.2122; 0.2776 0.9997 0.3034; 0.2080 0.2937 0.4995; 0.0036 0.2963 0.7847; 0.2050 0.9991 0.7200; 0.2892 0.7913 0.0000; 0.9991 0.7887 0.2085; 0.2109 0.4990 0.1961; 0.2042 0.7030 0.5001; 0.0011 0.7062 0.7899; 0.2879 0.5010 0.7814; 0.7269 0.2939 0.0034; 0.4985 0.2914 0.2835; 0.7039 0.9990 0.2252; 0.7906 0.2267 0.4971; 0.4973 0.2197 0.7168; 0.7758 0.9980 0.7849; 0.7200 0.7058 0.0007; 0.4999 0.7042 0.2859; 0.8059 0.5007 0.2777; 0.7930 0.7777 0.4990; 0.4990 0.7824 0.7100; 0.7357 0.5030 0.7080"}}, "run_times": ["a search with the learned potential PET-MAD (40 atoms): 186 s on 16 vCPUs (AMD EPYC).", "PBEsol relaxation in VASP, 4 runs (40 atoms): 268 to 430 s each on 32 vCPUs (AMD EPYC, Intel Xeon).", "PBEsol forces on displaced atoms in VASP, 13 runs (40 atoms): 1,676 to 2,727 s each on 32 vCPUs (AMD EPYC, Intel Xeon).", "r²SCAN+rVV10 relaxation in VASP (40 atoms): 894 s on 32 vCPUs (AMD EPYC).", "PBEsol permittivity and Born charges by perturbation theory in VASP, 2 runs (40 atoms): 1,213 to 2,085 s each on 32 vCPUs (AMD EPYC, Intel Xeon).", "r²SCAN+rVV10 forces on displaced atoms in VASP, 9 runs (40 atoms): 917 to 1,435 s each on 32 vCPUs (AMD EPYC, Intel Xeon).", "r²SCAN+rVV10 relaxation under constant forces in VASP, 2 runs (40 atoms): 1,212 to 1,448 s each on 32 vCPUs (AMD EPYC).", "r²SCAN+rVV10 levels on a fine mesh in VASP (40 atoms): 2,965 s on 32 vCPUs (AMD EPYC).", "PBEsol relaxation under constant forces in VASP, 2 runs (40 atoms): 239 to 370 s each on 32 vCPUs (AMD EPYC, Intel Xeon).", "PBEsol levels on a fine mesh in VASP, 2 runs (40 atoms): 551 to 4,038 s each on 32 vCPUs (AMD EPYC, Intel Xeon).", "LDA relaxation in VASP (40 atoms): 804 s on 32 vCPUs (Intel Xeon).", "LDA forces on displaced atoms in VASP, 3 runs (40 atoms): 470 to 1,538 s each on 32 vCPUs (AMD EPYC).", "LDA permittivity and Born charges by perturbation theory in VASP (40 atoms): 1,299 s on 32 vCPUs (AMD EPYC).", "LDA relaxation under constant forces in VASP, 2 runs (40 atoms): 295 to 439 s each on 32 vCPUs (AMD EPYC).", "LDA levels on a fine mesh in VASP (40 atoms): 759 s on 32 vCPUs (AMD EPYC).", "HSE06 single point in VASP (40 atoms): 1,453 s on 32 vCPUs (AMD EPYC).", "dielectric-dependent hybrid single point in VASP (40 atoms): 1,179 s on 32 vCPUs (AMD EPYC)."]}